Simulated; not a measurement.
{"formula": "ThAl3", "space_group": "P6_3/mmc", "property": "electric field gradients and quadrupole couplings", "method": {"name": "r²SCAN", "program": "dft", "known_error": "In our tests on 74 crystals, 83 quadrupole couplings of various elements lay typically 10% from the measured ones, and within 25% four times in five, though small ones can be far off."}, "notes": ["The gradients are for atoms at rest. Vzz is the tensor's principal value of largest size. A coupling is the size of eQVzz/h, for the isotope's tabulated quadrupole moment Q (Stone, IAEA, INDC(NDS)-0833, 2021).", "Spin–orbit coupling is left out, which can move the gradients at and beside Th. In our tests it moved some heavy elements' by next to nothing, and Bi's in Bi₂Se₃ by over half.", "We haven't compared a gradient at Th with measurement, so the known error doesn't cover it."], "caution": "Some of these results are doubtful; see the notes after them.", "values": {"sites": {"Th": {"Vzz_1e21_V_per_m2": 4.13, "asymmetry": 0.0, "isotope": "229Th", "quadrupole_coupling_size_MHz": 310, "highest_NQR_line_MHz": 93.1}, "Al": {"Vzz_1e21_V_per_m2": 0.45, "asymmetry": 0.36, "Vzz_axis": "along c", "isotope": "27Al", "quadrupole_coupling_size_MHz": 1.59, "highest_NQR_line_MHz": 0.464}}}, "structure": {"cell": {"a": 6.539, "c": 4.585}, "sites": [["Th", "2c", "1/3", "2/3", 0.25], ["Al", "6h", 0.8608, 0.7216, 0.25]], "relaxed_in": "r²SCAN", "starting_structure": "a calculated one from the Materials Project"}, "ground_state": {"method": "r²SCAN", "program": "dft", "energy_above_hull_meV_per_atom": 0, "magnetic_order": "none"}, "notes_on_the_results": {"notes": ["By Löwdin's projections, Al's p orbital along the axis of Vzz holds 0.68 electrons, and the two across it 0.73 each on average. These counts move charge from anions to cations, so they compare only between sites with like neighbours, and to about 0.03 electron. In our tests an imbalance of under 0.2 electron followed the gradient poorly.", "At Th, a coarser mesh of k-points may change the gradient by up to a quarter, or by 0.04 × 10²¹ V/m² where it is small.", "The remaining notes are on the crystal's structure and ground state.", "Learned potentials relaxed some other structures of this formula and put them higher, and DFT didn't calculate them, so one may still be lower."]}, "run_times": {"this_property": ["r²SCAN single point with electric field gradients (8 atoms, 3,042 k-points): 8 s on 16 vCPUs (AMD EPYC).", "r²SCAN single point with electric field gradients (8 atoms, 1,400 k-points): 13 s on 4 vCPUs (AMD EPYC).", "r²SCAN single point (8 atoms, 704 k-points): 10 s on 4 vCPUs (AMD EPYC).", "Together these used 3.7 vCPU-minutes."]}}